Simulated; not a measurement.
{"formula": "KSbSe2", "space_group": "P-1", "property": "an insulator's quasiparticle gap, as photoemission measures it", "method": {"name": "a repeat of G₀W₀, starting from the crystal as relaxed in r²SCAN+rVV10", "program": "VASP 6.6.1", "settings": {"start": "r²SCAN"}, "as_run": ["G₀W₀ was repeated only on a coarser k-mesh and with the smaller bases, with no estimate of the repeat's own error. The corrections for finer meshes and for the largest basis are our DFT code's in both results, and are unchecked."], "by_quantity": ["band gap, least direct gap: G₀W₀ from r²SCAN"], "the_first_calculation_in_general": "One step of many-body perturbation theory corrects a starting functional's band edges for screened exchange and correlation. Excitons, phonons and spin–orbit coupling, which usually lower absorption edges, are left out. Started from r²SCAN it averaged 0.1 eV above 24 simple solids' measured gaps, and started from HSE06 0.3, scattering by 0.2. From r²SCAN, shallow filled d levels left gaps too narrow, by 1.4 eV in CuCl and 0.5 in ZnO, probably partly because our basis is incomplete. Our DFT code calculates the quasiparticle levels. Our own scripts extrapolate them in plane waves and k-points, interpolate the corrections onto the crystal's denser bands, and for heavy atoms may estimate spin–orbit coupling from its effect in r²SCAN."}, "caution": "Some of these results are doubtful; see the notes after them.", "structure": {"cell": {"a": 6.435, "b": 6.435, "c": 12.427, "alpha": 99.34, "beta": 99.13, "gamma": 103.32}, "sites": [["K", "2i", 0.063, 0.3236, 0.1538], ["K", "2i", 0.4125, 0.7244, 0.5868], ["Sb", "2i", 0.0772, 0.1989, 0.65], ["Sb", "2i", 0.4897, 0.7742, 0.087], ["Se", "2i", 0.0681, 0.216, 0.4066], ["Se", "2i", 0.1009, 0.2142, 0.8796], ["Se", "2i", 0.4757, 0.8155, 0.8628], ["Se", "2i", 0.493, 0.2524, 0.6753]], "relaxed_in": "r²SCAN+rVV10", "starting_structure": "a measured one from the Crystallography Open Database"}, "values": {"band_gap_by_G₀W₀_from_r²SCAN_in_eV": 2.46, "least_direct_gap_by_G₀W₀_from_r²SCAN_in_eV": 2.51, "excess_of_the_least_direct_gap_over_the_band_gap_by_G₀W₀_from_r²SCAN_in_eV": 0.05}, "notes_on_the_results": {"notes": ["VASP repeated G₀W₀ from r²SCAN on the ground state's structure, with its own PAW files, on 2 k-points. A band edge lies off that mesh, so the two codes are taken to differ there as they do on it. VASP also repeated the runs that extrapolate the basis, up to a cutoff of 165 eV in the screening, on a coarse mesh. The corrections for finer meshes and higher cutoffs are our DFT code's.", "Band gap by G₀W₀: 2.46 eV with VASP's runs in place of those of our DFT code, against 2.45 from our DFT code alone. The least direct gap is 2.51 eV, against 2.49.", "G₀W₀ was repeated only on a coarser k-mesh and with the smaller bases, with no estimate of the repeat's own error. The corrections for finer meshes and for the largest basis are our DFT code's in both results, and are unchecked."]}, "run_times": {"this_calculation": ["VASP, G₀W₀@r²SCAN quasiparticle energies with their ground state, 2 runs (16 atoms, 2 k-points): 18 min (1,344 bands, 105 eV screening cutoff) and 27 min (1,264 bands, 100 eV screening cutoff) on 16 vCPUs.", "VASP, G₀W₀@r²SCAN quasiparticle energies with their ground state (16 atoms, 2 k-points, 2,460 bands, 165 eV screening cutoff): 31 min on 60 vCPUs (Intel Xeon).", "Together these used 43 vCPU-hours."]}}